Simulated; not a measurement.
{"material": "amorphous SiO₂/largely crystalline HfO₂ with an oxide layer of 50% Be and 50% Mg, at 10.9×10¹⁴ cations/cm²", "family": "thinner and thicker dipole layers between amorphous silica and largely crystalline hafnia", "design": {"dopant": "Be", "codopant": "Mg", "share": 50, "cations": 12}, "added_cations_1e14_per_cm2": {"Be": 5.44, "Mg": 5.44}, "method": "Learned potentials made this structure. NEP89 quenched the two films, and PET-MAD relaxed them, and then, with every mass set to 25 u, melted the middle of the stack at 5000 K, held it at 3200 K for 4.5 ps, cooled it to 1400 K in 9 ps and then to 100 K, and relaxed it. r²SCAN at 500 eV (PAW, Γ point, dipole correction) then relaxed it for up to 12 steps, towards 0.12 eV/Å. Atoms tagged 0 stayed where the potentials put them, and those tagged 2 moved as one body. The undoped stacks' and crystalline oxides' values were calculated beforehand in the DFT code, with the same PAW files. A threshold shift is the vacuum step of a blank, which is the same stack with a layer of HfO₂, less this stack's. The blank's layer has as many cations as this one. What HSE06 adds to the blank is taken from a blank with eight. No cell was tested for whether bonds still join the silica to the hafnia.", "check_against_measurements": "At this dose the method failed its check. With La, Al and Y, mean shifts from the blank were 0.37 V off, where predicting no shift gives 0.29, though the three came out in the measured order. From the stack with no layer, which wasn't the check's zero, they were 0.20 V off. The measured values were interpolated or scaled from other doses, and the other elements and quantities are unchecked at this one. No measured shift was compared for Be. Measured with Mg alone, in other stacks: −0.2 V (Ritzenthaler et al., ICICDT 2015) and −0.5 V (Sato et al., VLSI Symposium 2008), both at unknown doses.", "limits": "There is no silicon channel, gate metal or fixed charge, and the layer was put at the interface by hand. The potentials have no explicit long-range electrostatics. PET-MAD's energies favour large dipoles more than r²SCAN's do, so it probably exaggerates differences between layers. The slab's free faces can set its gap. The melt's height is fixed by an assumed volume for each oxide, which the added thickness mostly repeats.", "note": "This is one small glass. Its step scatters from glass to glass by 0.6 to 1.2 V, depending on the layer, so only the mean of many is a prediction. A state's shares are as the DFT code divides it among the atoms, and another division would give other shares.", "zero_of_the_shifts": "The blank only adds HfO₂ to HfO₂, which should shift nothing, yet its vacuum step lies 0.41 ± 0.05 V from that of the stack with no layer, for an unknown cause. So the zero of these shifts is unsure by about that much, and those from the blank were mostly more negative than the measured ones. This layer's mean shift is negative from the blank and positive from the stack with no layer, so the calculation doesn't show which way it moves a threshold.", "threshold_shift_of_all_cells_V": {"mean": -0.399, "standard_error": 0.084, "cells": 128, "mean_from_the_stack_with_no_layer": 0.011}, "r2SCAN": {"vacuum_step_hafnia_less_silica_eV": -0.341, "slab_gap_eV": 3.754, "highest_filled_state_shares": {"O": 0.95, "Si": 0.0, "Hf": 0.05, "Be": 0.0, "Mg": 0.0}, "lowest_empty_state_shares": {"O": 0.39, "Si": 0.0, "Hf": 0.6, "Be": 0.0, "Mg": 0.0}, "threshold_shift_V": -1.209, "largest_force_left_eV_per_angstrom": 0.103, "dopants": {"Be": {"effective_coordination_number": 3.38, "oxygen_bond_angstrom": 1.583, "share_of_its_oxygens_on_Si": 0.35, "share_of_its_oxygens_on_Hf": 0.65}, "Mg": {"effective_coordination_number": 4.03, "oxygen_bond_angstrom": 2.036, "share_of_its_oxygens_on_Si": 0.35, "share_of_its_oxygens_on_Hf": 0.83}}, "Si_O_Si_bridges": 42, "oxygens_on_one_Si": 12, "O_O_bonds": 0}, "structure_from_the_learned_potentials": {"cell_angstrom": [10.5, 10.5, 29.0], "elements": "O Si O Si O O O Si O O Si Si O O Si Si O Si O Si O O O O O O Si O O Si Si O Si O O O O O O O O O Si O Si Si Si Si O O O O O O O O Si Si O O O O Si Si O O Si O O O O Si O O Hf O Hf O O O O O O O Hf Hf O Hf O O O O O O O O O O O Hf O Hf O O O Hf Hf O Hf O Hf O O O O Hf O O O O O Hf Hf Hf O Hf O Hf O O O O O Hf Hf O Hf Hf Hf O Hf O Hf O O Be O O O Mg Be Mg Be O Mg Mg O Be Be O O O O O Be O Mg Mg", "tags": "100110101110011100010110001110011100100000011001011110001000101100111110121121111111111222122111222222212111222122212121222111112221211222211122111111111111111111111111", "positions_angstrom": [[7.81, 0.606, 13.502], [8.084, 5.656, 6.832], [2.458, 1.23, 8.028], [1.83, 1.333, 11.844], [3.989, 5.96, 10.127], [4.621, 7.228, 5.737], [2.526, 3.471, 9.98], [8.967, 0.831, 7.416], [3.734, 7.863, 12.43], [5.95, 8.205, 10.91], [3.407, 4.577, 10.802], [7.81, 8.662, 7.034], [7.625, 8.585, 8.667], [8.605, 6.626, 10.933], [5.398, 7.873, 12.46], [6.64, 9.25, 9.852], [8.011, 5.58, 8.461], [2.859, 3.557, 5.999], [8.404, 7.239, 6.505], [10.187, 5.337, 13.72], [5.014, 1.647, 7.475], [2.863, 4.534, 16.558], [8.75, 2.023, 11.478], [6.356, 9.006, 6.402], [0.539, 3.223, 8.197], [4.599, 8.04, 8.201], [4.917, 2.261, 11.293], [9.554, 4.199, 10.23], [5.795, 6.386, 13.059], [5.016, 5.669, 6.151], [3.93, 6.607, 8.627], [7.374, 10.393, 10.82], [1.226, 7.4, 9.45], [3.47, 1.52, 11.507], [9.648, 1.973, 6.468], [4.716, 5.544, 7.729], [1.072, 0.526, 10.687], [10.43, 6.488, 9.185], [6.643, 5.344, 6.067], [5.637, 10.237, 8.99], [2.336, 6.854, 8.385], [2.965, 3.714, 7.611], [6.07, 1.26, 8.622], [6.124, 1.844, 12.326], [5.311, 5.484, 14.352], [10.417, 3.417, 6.678], [4.815, 8.59, 6.671], [9.252, 7.734, 11.956], [9.85, 0.458, 8.711], [9.765, 9.076, 11.082], [8.161, 8.329, 12.95], [2.581, 5.262, 12.013], [1.631, 7.328, 10.971], [3.967, 4.629, 5.404], [7.546, 1.38, 7.975], [0.984, 8.976, 9.276], [7.573, 1.012, 11.97], [3.644, 0.997, 6.886], [3.87, 9.921, 6.456], [9.304, 4.615, 6.447], [0.846, 2.665, 11.909], [1.226, 3.705, 5.696], [9.12, 5.696, 9.69], [9.831, 3.253, 11.535], [8.76, 9.914, 6.629], [3.258, 1.998, 5.64], [0.028, 10.036, 9.938], [5.693, 9.015, 13.552], [5.713, 2.164, 9.891], [9.504, 4.237, 12.752], [10.224, 6.843, 13.02], [2.073, 2.758, 8.563], [5.138, 1.911, 15.447], [3.23, 9.207, 21.774], [9.78, 1.342, 16.344], [1.5, 7.819, 19.927], [1.478, 8.093, 22.059], [9.699, 7.889, 17.927], [0.735, 6.314, 16.645], [6.454, 4.438, 14.895], [8.576, 8.986, 19.981], [9.932, 3.332, 17.186], [4.843, 2.645, 19.952], [3.583, 2.043, 17.54], [3.087, 1.599, 19.403], [1.997, 5.782, 19.884], [3.131, 6.496, 18.487], [10.228, 0.18, 23.162], [8.477, 4.278, 23.588], [4.976, 4.277, 23.596], [8.564, 5.775, 17.591], [8.48, 1.472, 23.537], [1.48, 9.532, 23.586], [0.344, 5.356, 19.041], [8.473, 2.962, 19.916], [8.291, 7.819, 15.791], [10.227, 9.208, 21.773], [8.477, 9.53, 23.588], [4.978, 6.72, 23.539], [3.229, 5.427, 23.164], [10.225, 1.43, 21.578], [3.23, 0.177, 23.165], [1.475, 6.722, 23.531], [9.848, 0.567, 18.179], [1.474, 1.473, 23.535], [10.392, 8.16, 15.997], [6.72, 2.455, 19.207], [4.95, 8.301, 19.979], [6.728, 0.178, 23.164], [3.23, 3.958, 21.773], [8.476, 2.842, 22.062], [6.862, 0.621, 18.568], [6.724, 3.959, 21.775], [3.23, 1.431, 21.582], [4.978, 9.529, 23.592], [10.448, 9.472, 19.108], [6.723, 6.681, 21.582], [1.175, 9.192, 17.252], [6.726, 9.209, 21.772], [1.652, 3.02, 19.855], [10.228, 6.68, 21.578], [8.477, 8.093, 22.062], [6.726, 5.427, 23.166], [3.234, 8.783, 19.062], [6.478, 3.576, 17.578], [7.588, 9.339, 14.56], [8.195, 2.296, 15.611], [2.782, 6.45, 16.46], [1.481, 4.28, 23.588], [3.229, 6.681, 21.581], [4.981, 1.472, 23.541], [1.876, 10.358, 19.517], [8.479, 6.719, 23.532], [4.6, 0.462, 16.605], [8.116, 4.246, 16.38], [10.229, 3.956, 21.773], [4.978, 8.091, 22.063], [1.48, 2.842, 22.061], [10.229, 5.428, 23.161], [2.964, 10.448, 15.449], [6.709, 9.327, 19.418], [4.342, 10.444, 18.698], [4.977, 2.841, 22.065], [6.726, 1.433, 21.581], [1.21, 4.878, 14.185], [1.922, 0.95, 14.753], [3.701, 8.521, 17.036], [4.668, 3.834, 11.46], [6.14, 9.782, 15.984], [1.03, 3.932, 16.037], [8.182, 7.338, 17.41], [2.994, 9.205, 13.711], [2.788, 6.852, 11.718], [3.958, 4.637, 14.094], [10.244, 3.421, 19.217], [5.626, 7.973, 16.56], [1.949, 8.076, 15.096], [2.399, 9.164, 16.245], [10.099, 6.168, 17.909], [9.581, 10.004, 15.371], [0.999, 1.921, 15.461], [1.925, 0.494, 13.241], [6.869, 7.967, 18.025], [9.318, 5.205, 15.05], [2.589, 4.835, 13.499], [4.835, 6.485, 15.601], [4.569, 3.476, 16.532], [6.666, 2.28, 14.376]]}, "structure_after_r2SCAN": {"cell_angstrom": [10.5, 10.5, 29.0], "elements": "O Si O Si O O O Si O O Si Si O O Si Si O Si O Si O O O O O O Si O O Si Si O Si O O O O O O O O O Si O Si Si Si Si O O O O O O O O Si Si O O O O Si Si O O Si O O O O Si O O Hf O Hf O O O O O O O Hf Hf O Hf O O O O O O O O O O O Hf O Hf O O O Hf Hf O Hf O Hf O O O O Hf O O O O O Hf Hf Hf O Hf O Hf O O O O O Hf Hf O Hf Hf Hf O Hf O Hf O O Be O O O Mg Be Mg Be O Mg Mg O Be Be O O O O O Be O Mg Mg", "tags": "100110101110011100010110001110011100100000011001011110001000101100111110121121111111111222122111222222212111222122212121222111112221211222211122111111111111111111111111", "positions_angstrom": [[7.833, 0.752, 13.481], [8.084, 5.656, 6.832], [2.458, 1.23, 8.028], [1.818, 1.388, 11.823], [4.011, 5.968, 10.116], [4.621, 7.228, 5.737], [2.518, 3.506, 9.969], [8.967, 0.831, 7.416], [3.701, 7.962, 12.418], [5.936, 8.267, 10.895], [3.39, 4.618, 10.808], [7.81, 8.662, 7.034], [7.625, 8.585, 8.667], [8.549, 6.702, 10.9], [5.364, 7.997, 12.439], [6.66, 9.286, 9.854], [8.011, 5.58, 8.461], [2.859, 3.557, 5.999], [8.404, 7.239, 6.505], [10.165, 5.464, 13.703], [5.014, 1.647, 7.475], [2.835, 4.827, 16.541], [8.73, 2.109, 11.437], [6.356, 9.006, 6.402], [0.539, 3.223, 8.197], [4.599, 8.04, 8.201], [4.899, 2.294, 11.263], [9.543, 4.264, 10.239], [5.785, 6.532, 13.041], [5.016, 5.669, 6.151], [3.93, 6.607, 8.627], [7.375, 10.458, 10.803], [1.224, 7.401, 9.448], [3.458, 1.535, 11.451], [9.648, 1.973, 6.468], [4.716, 5.544, 7.729], [1.075, 0.541, 10.684], [10.43, 6.488, 9.185], [6.643, 5.344, 6.067], [5.637, 10.237, 8.99], [2.336, 6.854, 8.385], [2.965, 3.714, 7.611], [6.07, 1.26, 8.622], [6.105, 1.893, 12.293], [5.28, 5.687, 14.355], [10.417, 3.417, 6.678], [4.815, 8.59, 6.671], [9.187, 7.808, 11.938], [9.85, 0.458, 8.711], [9.735, 9.127, 11.058], [8.106, 8.437, 12.922], [2.586, 5.315, 12.023], [1.624, 7.333, 10.963], [3.967, 4.629, 5.404], [7.546, 1.38, 7.975], [0.984, 8.976, 9.276], [7.566, 1.095, 11.944], [3.644, 0.997, 6.886], [3.87, 9.921, 6.456], [9.304, 4.615, 6.447], [0.835, 2.715, 11.857], [1.226, 3.705, 5.696], [9.099, 5.745, 9.699], [9.822, 3.323, 11.538], [8.76, 9.914, 6.629], [3.258, 1.998, 5.64], [0.036, 10.048, 9.932], [5.619, 9.19, 13.493], [5.692, 2.196, 9.861], [9.532, 4.294, 12.773], [10.192, 6.932, 12.947], [2.073, 2.758, 8.563], [5.142, 2.176, 15.417], [3.156, 9.628, 21.718], [9.754, 1.592, 16.29], [1.41, 8.197, 19.89], [1.403, 8.514, 22.003], [9.666, 8.191, 17.912], [0.682, 6.598, 16.605], [6.436, 4.68, 14.916], [8.494, 9.341, 19.931], [9.921, 3.585, 17.162], [4.77, 3.018, 19.898], [3.536, 2.356, 17.476], [3.016, 1.964, 19.349], [1.907, 6.117, 19.896], [3.027, 6.796, 18.491], [10.154, 0.601, 23.106], [8.402, 4.699, 23.532], [4.901, 4.698, 23.54], [8.531, 6.059, 17.558], [8.405, 1.893, 23.481], [1.406, 9.953, 23.53], [0.278, 5.703, 19.014], [8.394, 3.322, 19.861], [8.302, 8.058, 15.767], [10.153, 9.629, 21.717], [8.402, 9.951, 23.532], [4.903, 7.141, 23.483], [3.155, 5.848, 23.108], [10.15, 1.851, 21.522], [3.156, 0.598, 23.109], [1.4, 7.143, 23.475], [9.772, 0.815, 18.11], [1.399, 1.894, 23.479], [10.408, 8.464, 16.002], [6.645, 2.759, 19.188], [4.872, 8.651, 19.921], [6.654, 0.599, 23.108], [3.156, 4.379, 21.717], [8.402, 3.263, 22.006], [6.724, 0.929, 18.469], [6.65, 4.38, 21.719], [3.155, 1.852, 21.526], [4.904, 9.95, 23.536], [10.39, 9.779, 19.112], [6.648, 7.102, 21.526], [1.209, 9.467, 17.259], [6.651, 9.63, 21.716], [1.606, 3.436, 19.803], [10.153, 7.101, 21.522], [8.402, 8.514, 22.006], [6.652, 5.848, 23.11], [3.135, 9.136, 19.026], [6.439, 3.853, 17.548], [7.572, 9.51, 14.535], [8.179, 2.541, 15.572], [2.726, 6.735, 16.472], [1.406, 4.701, 23.532], [3.155, 7.102, 21.525], [4.907, 1.892, 23.485], [1.792, 10.743, 19.49], [8.405, 7.14, 23.476], [4.637, 0.761, 16.62], [8.099, 4.495, 16.38], [10.154, 4.377, 21.717], [4.903, 8.512, 22.007], [1.405, 3.263, 22.005], [10.154, 5.849, 23.105], [3.008, 10.708, 15.454], [6.632, 9.632, 19.352], [4.246, 10.783, 18.684], [4.902, 3.262, 22.009], [6.652, 1.854, 21.525], [1.192, 5.048, 14.184], [1.941, 1.15, 14.75], [3.7, 8.786, 17.031], [4.637, 3.856, 11.469], [6.109, 10.006, 15.899], [1.048, 4.13, 16.044], [8.159, 7.623, 17.385], [3.128, 9.406, 13.738], [2.759, 6.921, 11.764], [3.962, 4.782, 14.112], [10.169, 3.783, 19.184], [5.573, 8.221, 16.54], [1.956, 8.357, 15.091], [2.426, 9.435, 16.235], [10.051, 6.474, 17.868], [9.555, 10.255, 15.323], [1.0, 2.127, 15.429], [1.931, 0.631, 13.253], [6.841, 8.26, 17.981], [9.259, 5.395, 15.002], [2.582, 4.952, 13.53], [4.78, 6.733, 15.555], [4.544, 3.76, 16.468], [6.673, 2.495, 14.347]]}, "run_times": ["melt and quench of 2 cells with the learned potential PET-MAD, 64 runs (168 atoms): 2,767 to 6,503 s each on 4 vCPUs (AMD EPYC, Intel Xeon).", "r²SCAN relaxation, 128 runs (168 atoms): 121 to 727 s each on 16 vCPUs (AMD EPYC, Intel Xeon).", "HSE06 single point, 4 runs (168 atoms): 395 to 955 s each on 16 vCPUs (AMD EPYC, Intel Xeon)."]}